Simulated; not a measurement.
{"material": "amorphous Sb₉Se₉₁", "family": "selector and phase-change alloys", "design": {"base": "Se", "second": "Sb", "second_percent": 9, "third": null, "third_percent": 0, "fourth": null, "fourth_percent": 0}, "nominal_atomic_percent": {"Sb": 9.0, "Se": 91.0}, "method": "One cell of this glass. A learned potential (a NEP) made a melt of about 101 atoms at 1400 K. The DFT code then cooled it on r²SCAN+rVV10's own forces, from 1200 to 300 K at 14 K/ps under 0.3 GPa, at Γ, with large-core PAW datasets, a cutoff of 300 eV, a smearing of 0.15 eV, steps of 10 fs and a loose convergence of the electrons. It then relaxed the atoms and the volume at 0 K, with its usual datasets. One cell's values scatter about the glass's. The load was chosen to bring six trial glasses near their measured densities when a learned potential cooled them. So fast a quench leaves more disorder than a real glass has, and the composition may really crystallise or unmix. The DFT code calculated the cells in r²SCAN+rVV10 at Γ, without spin. A cell counts as relaxed if no force is over 0.15 eV/Å. A learned potential proposes how the ions follow a strain or a field, and directions in which it slides are pinned. That can leave one cell's modulus a fifth too high. The moduli are Voigt's averages, an upper bound. Neighbours are counted within 0.4 Å of the sum of their covalent radii but not across four-membered rings, and their means are over the atoms. The mean bond length averages each kind of bond's median. The formation energy is from the elements' crystals, in the same build and at the same cutoff but on their own k-meshes, with no correction. The electrons' responses are plain r²SCAN's. ε∞ and the Born charges are by perturbation theory, on a shifted 2×2×2 mesh. The spectrum is the DFT code's, of independent electrons on a 2×2×2 mesh, with the empty bands raised by HSE06's shift. Tauc's line is fitted where α is 100,000 to 400,000 per cm. The index is at 1550 nm, from that spectrum alone. The index leaves out the defects' absorption, below the Tauc gap or under 0.25 eV in r²SCAN. From that cut up to the foot of the range of Tauc's fit, or to 0.2 eV above the cut if that is higher, ε₂ is capped by a curve of Tauc's form, (1 − cut/E)², which is scaled to meet the spectrum there, so that ε₂ falls to zero with no step. That shape is a choice. The cut, and the share of ε₂ that the cap keeps, are the whole glass's. A nearly gapless cell's index can be a fifth from the others'. In plain r²SCAN this cell's gap is 0.61 eV at Γ, but 0.56 eV on the spectrum's mesh, so a gap at Γ overstates its band gap.", "check_against_measurements": "None of these values has been checked against measurements.", "atoms_in_the_cell": {"Sb": 8, "Se": 90}, "density_g_per_cm3": 4.462, "youngs_modulus_gpa": null, "mean_coordination": 2.082, "mean_bond_length_angstrom": 2.413, "formation_energy_ev_per_atom": 0.028, "static_dielectric_constant": 10.134, "refractive_index": 2.735, "tauc_gap_ev": 1.425, "bulk_modulus_gpa": null, "shear_modulus_gpa": null, "electronic_dielectric_constant": 7.889, "hse06_gap_between_levels_at_gamma_ev": 0.949, "failures": [], "structure_relaxed_by_dft": {"cubic_cell_side_angstrom": 14.434, "positions_angstrom": {"Sb": [[12.777, 8.904, 1.535], [8.666, 7.678, 5.807], [10.026, 5.399, 13.852], [5.826, 2.049, 6.357], [12.722, 12.32, 7.784], [4.482, 13.799, 0.033], [8.536, 3.806, 8.017], [7.316, 13.584, 11.706]], "Se": [[1.88, 11.548, 8.939], [12.012, 14.111, 4.758], [1.258, 12.068, 5.446], [6.527, 3.72, 1.223], [2.935, 4.531, 10.024], [13.575, 4.239, 10.36], [10.782, 9.117, 14.247], [11.609, 13.416, 13.347], [5.864, 10.938, 6.995], [12.25, 7.071, 11.444], [5.449, 3.702, 12.136], [10.959, 1.417, 10.567], [7.903, 8.3, 1.794], [13.651, 11.186, 0.671], [4.22, 11.597, 3.564], [10.334, 5.641, 6.129], [1.274, 11.595, 1.676], [14.26, 12.016, 9.913], [3.936, 1.022, 2.031], [9.434, 12.339, 2.116], [8.978, 2.319, 11.446], [11.202, 9.06, 3.606], [10.131, 6.083, 11.258], [0.592, 8.743, 3.561], [9.317, 10.849, 7.388], [8.474, 12.973, 8.041], [11.635, 0.62, 2.6], [9.515, 4.004, 2.167], [4.548, 13.649, 4.654], [4.067, 9.876, 13.896], [2.793, 1.104, 13.518], [6.068, 11.481, 2.124], [3.782, 8.423, 8.655], [4.118, 4.017, 6.662], [2.411, 3.044, 5.341], [11.926, 9.302, 12.236], [13.716, 6.639, 0.514], [4.042, 0.171, 10.226], [3.4, 4.749, 12.387], [6.915, 5.497, 11.679], [9.787, 7.32, 2.745], [0.347, 2.914, 1.149], [5.104, 8.274, 12.565], [12.791, 3.548, 8.27], [0.359, 6.48, 6.354], [2.105, 10.429, 12.686], [10.6, 0.962, 6.092], [4.719, 5.402, 1.018], [13.124, 7.836, 7.303], [4.611, 12.89, 6.983], [7.928, 11.586, 3.663], [6.239, 9.455, 10.884], [1.604, 9.159, 8.89], [9.424, 2.868, 13.743], [13.71, 14.432, 13.466], [7.55, 6.257, 13.862], [11.78, 4.626, 2.431], [9.359, 0.282, 2.265], [1.335, 8.27, 12.187], [3.359, 6.367, 4.261], [1.416, 7.255, 14.342], [3.004, 8.329, 3.15], [0.659, 13.087, 3.415], [13.874, 10.72, 6.093], [14.397, 2.085, 3.277], [6.701, 2.063, 8.778], [14.263, 6.561, 4.06], [6.69, 5.633, 8.409], [7.775, 7.712, 8.249], [6.357, 8.43, 3.635], [13.361, 1.249, 8.311], [5.843, 2.213, 2.818], [1.251, 1.164, 8.436], [8.045, 11.621, 13.246], [8.61, 14.148, 6.024], [11.01, 13.552, 11.057], [2.076, 0.127, 11.506], [0.95, 5.689, 9.829], [2.056, 0.911, 6.256], [11.403, 6.448, 8.07], [11.174, 10.499, 8.771], [13.05, 2.201, 14.183], [4.329, 9.217, 6.489], [3.1, 4.751, 2.485], [6.638, 0.581, 13.751], [12.84, 3.721, 4.271], [8.407, 9.933, 11.643], [7.863, 3.416, 5.524], [6.783, 6.347, 4.665], [4.981, 12.564, 10.975]]}}, "notes_on_the_results": {"why_null": "Values of youngs_modulus_gpa, bulk_modulus_gpa and shear_modulus_gpa that aren't known to be sound are left out."}, "run_times": ["melt and quench on a learned NEP in LAMMPS, and an anneal on PET-MAD-S 1.6, of which only 4 hot melts are used here, 6 runs (97 to 104 atoms): 864 to 1,100 s each on 4 vCPUs (AMD EPYC, Intel Xeon).", "r²SCAN+rVV10 dynamics in the DFT code, for one of a quench's four stages, 16 runs (98 to 104 atoms): 163 to 216 s each on one H100.", "r²SCAN+rVV10 relaxation, 4 runs (98 to 104 atoms): 217 to 299 s each on 8 vCPUs (AMD EPYC, Intel Xeon).", "r²SCAN optical spectrum and HSE06 levels in the DFT code, 4 runs (98 to 104 atoms): 123 to 284 s each on 16 vCPUs (AMD EPYC, Intel Xeon).", "r²SCAN+rVV10 elastic constants in the DFT code, with the ions' moves proposed by the learned potential PET-MAD-S 1.6, 4 runs (98 to 104 atoms): 201 to 417 s each on 16 vCPUs (AMD EPYC, Intel Xeon).", "r²SCAN response to a field in the DFT code, 4 runs (98 to 104 atoms): 20 to 28 s each on one H100.", "r²SCAN+rVV10 force constants in the DFT code, along moves proposed by the learned potential PET-MAD-S 1.6, 4 runs (98 to 104 atoms): 130 to 321 s each on 16 vCPUs (AMD EPYC, Intel Xeon)."]}